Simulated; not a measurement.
{"formula": "CsTl2AcI6", "space_group": "R3", "property": "relaxed structure and formation energy", "method": {"name": "r²SCAN+rVV10", "program": "our DFT code", "known_error": "On compounds with a large volume per atom in our tests, it missed measured formation enthalpies by 0.06 eV per atom and volumes by 1.7% on average."}, "notes": ["A learned potential took the relaxation's first steps, and DFT finished it. No distortion of lower symmetry was looked for, except any that an order of spins or orbitals brings, so the crystal may be unstable against one.", "The values with spin–orbit coupling rest on a further run, with no atom moved. All the others leave it out. In our tests on six compounds, our DFT code and VASP differed by 0.01 eV per atom on average in the coupling's effect on the formation energy.", "The hull is built from a list of measured and predicted phases of these elements, in the same method. Most of those were relaxed by a learned potential and then loosely by DFT, which in a few left the potential's cell as it was.", "Without spin–orbit coupling, which lowers free atoms of Tl, Pb, Bi and Po, the cohesive energy is too high.", "A label such as Tl1 counts that element's sites, in the structure's order.", "The formation energy is relative to bcc Cs, hcp Tl, fcc Ac and solid I₂.", "Our list of phases has no other structure of this formula, so none was compared.", "Actinium has no stable isotope, so this crystal is radioactive.", "Without spin–orbit coupling, the gap in r²SCAN+rVV10 of a halide of Tl or Pb is typically about 10% too narrow.", "With spin–orbit coupling a gap in r²SCAN+rVV10 is usually too narrow, so it needn't be nearer the real one than the gap without."], "values": {"formation_energy_eV_per_atom": -1.32, "energy_above_hull_meV_per_atom": 81, "cohesive_energy_eV_per_atom": 3.12, "band_gap_eV": 3.53, "gap_is_direct": false, "least_direct_gap_eV": 3.66, "density_g_per_cm3": 4.98, "volume_Å3_per_atom": 51.07, "magnetic_order": "none", "formation_energy_with_spin_orbit_eV_per_atom": -1.275, "band_gap_with_spin_orbit_eV": 2.97, "least_direct_gap_with_spin_orbit_eV": 2.99, "dimensions_of_bonding": 3, "is_polar": true, "nearest_neighbours_Å": {"Ac–I": 3.26, "Tl–I": 3.41, "Cs–I": 3.74}, "neighbours": {"Cs": "6 I (3 at 3.74 and 3 at 3.90 Å) [CsI₆ octahedron, angles 79 to 112°]", "Tl1": "6 I (3 at 3.41 and 3 at 3.49 Å) [TlI₆ octahedron, angles 78 to 101°]", "Tl2": "6 I at 3.48 Å [TlI₆ octahedron, angles 77 to 107°]", "Ac": "6 I (3 at 3.26 and 3 at 3.29 Å) [AcI₆ octahedron, angles 83 to 101°]", "I1": "1 Ac at 3.26 Å, 2 Tl at 3.48 and 3.49 Å and 1 Cs at 3.90 Å", "I2": "1 Ac at 3.29 Å, 2 Tl at 3.41 and 3.48 Å and 1 Cs at 3.74 Å"}, "lowest_mixture_of_other_formulas": [{"formula": "TlI", "space_group": "Cmcm", "share_of_atoms": 0.4, "formation_energy_eV_per_atom": -0.724, "structure_is_from": "the Materials Project"}, {"formula": "Cs2AcI5", "space_group": "Pnma", "share_of_atoms": 0.4, "formation_energy_eV_per_atom": -1.855, "structure_is_from": "Alexandria"}, {"formula": "AcI3", "space_group": "P6_3/m", "share_of_atoms": 0.2, "formation_energy_eV_per_atom": -1.845, "structure_is_by_analogy": true}], "energy_above_that_mixture_meV_per_atom": 81}, "structure": {"cell": {"a": 8.821, "c": 22.734}, "sites": [["Cs", "3a", 0, 0, 0], ["Tl", "3a", 0, 0, 0.2043], ["Tl", "3a", 0, 0, 0.7268], ["Ac", "3a", 0, 0, 0.5272], ["I", "9b", 0.0375, 0.3419, 0.1165], ["I", "9b", 0.0849, 0.7287, 0.2871]], "relaxed_in": "r²SCAN+rVV10", "before_relaxation": {"source": "a calculated one from the Alexandria database", "space_group": "R3", "cell": {"a": 8.942, "c": 23.902}, "sites": [["Cs", "3a", 0, 0, 0], ["Tl", "3a", 0, 0, 0.1967], ["Tl", "3a", 0, 0, 0.7104], ["Ac", "3a", 0, 0, 0.5166], ["I", "9b", 0.0291, 0.3461, 0.1117], ["I", "9b", 0.0765, 0.712, 0.2721]]}}, "notes_on_the_results": {"notes": ["Through its 6 I, Tl1 shares edges with 3 Ac, and corners with 6 Tl (Tl–I–Tl 121 to 150°). Through its 6 I, Tl2 shares a face with 1 Ac, and corners with 6 Tl (Tl–I–Tl 121 to 150°) and 3 Ac. Through its 6 I, Ac shares a face with 1 Tl, edges with 3 Tl, and corners with 3 Tl. That count leaves out Cs.", "No moments survive from a start with parallel spins.", "The band gap is indirect, from Γ to a point near k = (0.2, 0.2, 0.6). The least direct gap lies at a point near k = (0, 0.07, 0.17). Here k is in the reciprocal axes of the conventional cell."]}, "run_times": {"relaxation_and_ground_state": ["The learned potential PET-MAD, first guess at the structure, which DFT may not use (10 atoms): 15 s on 4 vCPUs (AMD EPYC).", "Our DFT code, r²SCAN+rVV10 single point, 2 runs (10 atoms, 16 k-points): 81 s and 2.8 min (spin-polarised) on 4 vCPUs (Intel Xeon).", "Our DFT code, r²SCAN+rVV10 relaxation (10 atoms, 16 k-points, 13 steps): 14 min on 4 vCPUs (Intel Xeon).", "Our DFT code, r²SCAN+rVV10 relaxation (10 atoms, 98 k-points, 2 steps): 34 s on 16 vCPUs (AMD EPYC).", "Our DFT code, r²SCAN+rVV10 single point with band energies, 2 runs (10 atoms, 25 k-points): 53 s (bands at 26 k-points) and 60 s (bands at 44 k-points) on 16 vCPUs (Intel Xeon).", "Our DFT code, r²SCAN+rVV10 single point with band energies, 2 runs (10 atoms, 25 k-points): 99 s (bands at 7 k-points) and 1.8 min (bands at 15 k-points) on 4 vCPUs (Intel Xeon).", "Our DFT code, r²SCAN+rVV10+SOC single point with band energies, 2 runs (10 atoms, 16 k-points): 39 s (bands at 11 k-points) and 15 min (with a search for the band edges over many further k-points) on 16 vCPUs.", "Together these used 6.4 vCPU-hours."]}}